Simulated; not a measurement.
{"formula": "PdC10N2H10Cl6", "space_group": "P-1", "property": "spin–orbit splittings at the band edges", "method": {"name": "r²SCAN with spin–orbit coupling", "program": "dft", "known_error": "In our tests on 11 semiconductors with no atom heavier than tellurium, r²SCAN's split-off energies were typically 5% under the measured ones (in Carrier and Wei, arXiv:cond-mat/0403409), while its gaps are usually too narrow, and its spin splittings have had only one test against measurement (Sakano et al., arXiv:1205.3005)."}, "notes": ["The bands, and so the gap, were made self-consistent with spin–orbit coupling, with no atom moved.", "The crystal has an inversion, which with time reversal keeps every level twofold, so no band's spins are split.", "Coordinates of k are in the reciprocal axes of the conventional cell.", "The remaining notes are on the crystal's structure and ground state.", "In a crystal of molecules, the gap in r²SCAN+rVV10 was typically 35 to 45% narrower than by G₀W₀ in our tests."], "structure": {"cell": {"a": 6.833, "b": 7.185, "c": 8.582, "alpha": 111.91, "beta": 93.11, "gamma": 95.44}, "sites": [["N", "2i", 0.2151, 0.647, 0.2304], ["H", "2i", 0.0905, 0.6232, 0.4372], ["H", "2i", 0.175, 0.9945, 0.6106], ["H", "2i", 0.1773, 0.4944, 0.1605], ["H", "2i", 0.346, 0.6771, 0.0289], ["H", "2i", 0.4361, 0.0528, 0.1812], ["Pd", "1a", 0, 0, 0], ["C", "2i", 0.1652, 0.7266, 0.3888], ["C", "2i", 0.2098, 0.9305, 0.481], ["C", "2i", 0.3025, 0.0493, 0.4034], ["C", "2i", 0.3119, 0.7571, 0.1564], ["C", "2i", 0.3579, 0.9633, 0.2407], ["Cl", "2i", 0.1085, 0.7347, 0.7842], ["Cl", "2i", 0.2124, 0.2272, 0.936], ["Cl", "2i", 0.3479, 0.3059, 0.5117]], "relaxed_in": "r²SCAN+rVV10", "starting_structure": "a measured one from the Crystallography Open Database"}, "values": {"r²SCAN_gap_without_the_coupling_eV": 2.09, "r²SCAN_gap_with_the_coupling_eV": 2.02, "valence_top_at": "zone-boundary point k = (0, 0.5, −0.5)", "conduction_bottom_at": "zone-boundary point k = (0.5, −0.5, 0)", "valence_spin_splitting_meV": 0, "valence_spin_splitting_coefficient_α_eV_Å": 0, "conduction_spin_splitting_meV": 0, "conduction_spin_splitting_coefficient_α_eV_Å": 0}, "ground_state": {"method": "r²SCAN+rVV10", "program": "dft", "energy_above_hull_meV_per_atom": 200, "magnetic_order": "none"}, "notes_on_the_results": {"notes": ["Without the coupling, the valence edge at the zone-boundary point k = (0.5, 0, −0.5) has three levels within 144 meV. With it, the second pair of levels there lies 87 meV lower than the first, and the third 366 meV lower. The closest fit to one threefold level has a split-off energy of 306 meV. That doesn't count as a value, since without the coupling another level lies only 220 meV beyond them, and may be among those pairs.", "Without the coupling, the conduction edge isn't a threefold level that lies clear of the other bands, so it gets no split-off energy."]}, "run_times": {"this_property": ["r²SCAN single point, 2 runs (29 atoms): 5 s (32 k-points) and 13 s (120 k-points) on 16 vCPUs (AMD EPYC).", "r²SCAN single point with band energies, 2 runs (29 atoms, 32 k-points): 9 s (bands at 29 k-points) and 13 s (bands at 126 k-points) on 16 vCPUs (AMD EPYC).", "r²SCAN+SOC single point with band energies (29 atoms, 32 k-points, with a search for the band edges over many further k-points): 13 s on 16 vCPUs (AMD EPYC).", "Together these used 14 vCPU-minutes."]}}